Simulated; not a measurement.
{"formula": "Ti4P3", "space_group": "I-43d", "property": "optical response and colour of a metal", "method": {"name": "r²SCAN", "program": "dft", "known_error": "In our tests on 21 metals, its reflectance near 633 nm missed the measured one by 4 percentage points in the median, but by 19 to 28 in copper, TiN and AuAl₂, and in an earlier test by 38 in VN."}, "notes": ["The spectrum is that of independent particles, without local fields or spin–orbit coupling. The free electrons' damping isn't calculated, but taken as 0.1 eV. The transitions between bands are smeared by 0.1 eV, and their lifetimes, which would smooth peaks and dips, are left out.", "A reflectance is a flat surface's at normal incidence, and the colour is that of its mirror reflection in daylight. They and ε are means over polarisations. The film is free-standing and has that mean ε, and the sunlight is AM1.5G. The sphere is far smaller than the wavelength, and a value for a range is a mean over photon energy. The dip is the lowest clear local minimum from 390 to 750 nm, and its place is only rough.", "The lowest plasmon is taken as the first energy at which ε₁ rises through zero with an ε₂ under 2, or under 5 if that zero is sharp. The strongest peak of energy loss can lie far higher. Over 8 eV ε₁ often grazes zero, so the plasmon can be many eV wide, and another zero could have counted. Its energy hasn't been tested against measurement."], "values": {"unscreened_plasma_energy_of_free_electrons_eV": 3.02, "lowest_plasmon_eV": 20.38, "interband_onset_eV": null, "reflectance_percent": {"450 nm": 41, "550 nm": 49, "633 nm": 57, "650 nm": 58}, "permittivity_at_633_nm": {"ε1": -4.6, "ε2": 16}, "dip_in_reflectance": {"wavelength_nm": 480, "reflectance_percent": 40}, "interband_ε2": {"0.5 eV": 38, "0.75 eV": 57, "1 eV": 43, "1.25 eV": 38, "1.5 eV": 31, "2 eV": 16, "3 eV": 13, "5 eV": 12}, "plasmonic_quality_−ε1/ε2_at_633_nm": 0.28, "colour_CIELAB": {"L*": 75, "a*": 5, "b*": 9, "C*": 10}, "sunlight_absorbed_by_an_opaque_piece_percent": 43, "daylight_through_a_10_nm_film_percent": 33, "absorption_of_a_small_sphere_in_water_um2_per_um3": {"400 to 700 nm": 17, "700 to 1350 nm": 4.4}, "mean_interband_ε2_from_800_to_2500_nm": 42}, "structure": {"cell": {"a": 7.412}, "sites": [["Ti", "16c", 0.0686, 0.0686, 0.0686], ["P", "12a", 0.375, 0, 0.25]], "relaxed_in": "r²SCAN", "starting_structure": "a measured one from the Crystallography Open Database"}, "ground_state": {"method": "r²SCAN", "program": "dft", "energy_above_hull_meV_per_atom": 39, "magnetic_order": "none"}, "notes_on_the_results": {"notes": ["The mean ε₁ first rises through zero at 0.56 eV, but with an ε₂ of 38 that is too damped to count as a plasmon. The lowest zero that is sharp, or has little loss, is the plasmon at 20.38 eV.", "Up to 8 eV, the mean ε₂ of the transitions between bands has local peaks of 58 at 0.8 eV, 14 at 3.1 eV and 9.0 at 6.9 eV. It is already over 1 at 0.3 eV, the lowest energy that is looked at, so no onset is given. A clear window, in which it stays under 1 just above the plasmon, is looked for only where the plasmon lies under 5 eV.", "Between 0.5 and 5 eV, a small sphere of it in water absorbs with its most prominent peak at 2.34 eV, where its cross-section for each volume is 21 μm² per μm³ and ε is −0.39 + 11i. By 5 eV that cross-section has risen further, to 42. The sphere's plasmon needs ε₁ near −3.5 and a small ε₂."]}, "run_times": {"this_property": ["r²SCAN single point with independent-particle optics (14 atoms, 7×7×7 k-mesh, 103 empty bands): 8.0 min on 4 vCPUs (AMD EPYC)."]}}